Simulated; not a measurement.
{"formula": "Fe2O3", "space_group": "R-3c", "property": "the elastic constants, and the bulk, shear and Young's moduli", "method": {"name": "small strains, starting from the crystal as relaxed in vdW-DF3-opt2", "program": "VASP 6.6.1", "run_in": "vdW-DF3-opt2", "as_run": ["VASP strained the relaxed crystal, in vdW-DF3-opt2."], "in_general": "The cell is strained slightly along each independent direction, its atoms are relaxed, and the elastic constants are read from the stresses, in the ground state's own method and magnetic order. The moduli are Hill's means for a dense polycrystal at 0 K. They say how a perfect crystal gives at first, and nothing of when it yields or breaks. Our DFT code, VASP or ABINIT gives the forces and stresses, and our own scripts fit the constants to them. Outside our DFT code they also relax the atoms, and they correct VASP's stress for its cutoff."}, "notes": ["VASP strained the relaxed crystal, in vdW-DF3-opt2."], "values": {"bulk_modulus_in_GPa": 175, "shear_modulus_in_GPa": 75, "Young's_modulus_in_GPa": 196}, "structure": {"cell": {"a": 4.961, "c": 13.714}, "sites": [["Fe", "12c", 0, 0, 0.1444], ["O", "18e", 0.3091, 0, 0.25]], "relaxed_in": "vdW-DF3-opt2", "starting_structure": "a measured one from the Crystallography Open Database"}, "notes_on_the_results": {"notes": ["Elastic constants in GPa (atoms relaxed under strains of about 1%, x along a and y in the plane of a and b): C₁₁ = 288, C₁₂ = 132, C₁₃ = 116, C₃₃ = 269, C₄₄ = 70.0, C₁₄ = 11.1.", "A polycrystal, by Hill's mean: bulk modulus 175 GPa, shear modulus 74.8 GPa, Young's modulus 196 GPa, Poisson's ratio 0.31."]}, "run_times": {"this_calculation": ["The learned potential PET-OMat, finite-difference Hessian to precondition DFT's relaxation, 5 runs (10 atoms): 9 to 11 s each on 4 vCPUs (AMD EPYC), summing to 50 s.", "VASP, vdW-DF3-opt2 relaxation in a fixed cell for the elastic constants, 5 runs (10 atoms, 12×12×12 k-mesh, spin-polarised): from 14 min (3 steps) to 2.0 h (4 steps) on 16 vCPUs (AMD EPYC), summing to 6.8 h.", "Together these used 110 vCPU-hours."]}}